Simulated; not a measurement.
{"formula": "La2Si2O7", "space_group": "P1", "property": "electric field gradients and quadrupole couplings", "method": {"name": "r²SCAN", "program": "dft", "known_error": "In our tests on 74 crystals, 83 quadrupole couplings of various elements lay typically 10% from the measured ones, and within 25% four times in five, though small ones can be far off."}, "notes": ["The gradients are for atoms at rest. Vzz is the tensor's principal value of largest size. A coupling is the size of eQVzz/h, for the isotope's tabulated quadrupole moment Q (Stone, IAEA, INDC(NDS)-0833, 2021). A site's number counts its element's sites in the structure's order.", "The remaining notes are on the crystal's structure and ground state.", "The gap in r²SCAN is typically 20 to 30% too narrow, by our tests."], "caution": "Some of these results are doubtful; see the notes after them.", "values": {"sites": {"La1": {"Vzz_1e21_V_per_m2": -18.2, "asymmetry": 0.81, "Vzz_axis": "at 17° to its shortest bond (to O)", "isotope": "139La", "quadrupole_coupling_size_MHz": 90.6, "highest_NQR_line_MHz": 18.1}, "La2": {"Vzz_1e21_V_per_m2": -17.8, "asymmetry": 0.49, "Vzz_axis": "towards a neighbouring O", "isotope": "139La", "quadrupole_coupling_size_MHz": 88.5, "highest_NQR_line_MHz": 18.5}, "La3": {"Vzz_1e21_V_per_m2": 18.7, "asymmetry": 0.69, "Vzz_axis": "at 80° to its shortest bond (to O)", "isotope": "139La", "quadrupole_coupling_size_MHz": 93.2, "highest_NQR_line_MHz": 19.0}, "La4": {"Vzz_1e21_V_per_m2": 17.7, "asymmetry": 0.63, "Vzz_axis": "at 64° to its shortest bond (to O)", "isotope": "139La", "quadrupole_coupling_size_MHz": 88.1, "highest_NQR_line_MHz": 18.1}, "Si1": {"Vzz_1e21_V_per_m2": -2.31, "asymmetry": 0.94}, "Si2": {"Vzz_1e21_V_per_m2": 3.65, "asymmetry": 0.39}, "Si3": {"Vzz_1e21_V_per_m2": 2.47, "asymmetry": 0.94}, "Si4": {"Vzz_1e21_V_per_m2": 3.73, "asymmetry": 0.86}, "O1": {"Vzz_1e21_V_per_m2": 5.23, "asymmetry": 0.34, "isotope": "17O", "quadrupole_coupling_size_MHz": 3.24, "highest_NQR_line_MHz": 0.949}, "O2": {"Vzz_1e21_V_per_m2": 3.99, "asymmetry": 0.39, "isotope": "17O", "quadrupole_coupling_size_MHz": 2.47, "highest_NQR_line_MHz": 0.72}, "O3": {"Vzz_1e21_V_per_m2": 3.19, "asymmetry": 0.47, "isotope": "17O", "quadrupole_coupling_size_MHz": 1.97, "highest_NQR_line_MHz": 0.569}, "O4": {"Vzz_1e21_V_per_m2": 4.58, "asymmetry": 0.4, "isotope": "17O", "quadrupole_coupling_size_MHz": 2.83, "highest_NQR_line_MHz": 0.825}, "O5": {"Vzz_1e21_V_per_m2": 4.63, "asymmetry": 0.47, "isotope": "17O", "quadrupole_coupling_size_MHz": 2.86, "highest_NQR_line_MHz": 0.826}, "O6": {"Vzz_1e21_V_per_m2": 4.23, "asymmetry": 0.3, "isotope": "17O", "quadrupole_coupling_size_MHz": 2.62, "highest_NQR_line_MHz": 0.773}, "O7": {"Vzz_1e21_V_per_m2": 7.22, "asymmetry": 0.78, "isotope": "17O", "quadrupole_coupling_size_MHz": 4.47, "highest_NQR_line_MHz": 1.23}, "O8": {"Vzz_1e21_V_per_m2": 4.7, "asymmetry": 0.33, "isotope": "17O", "quadrupole_coupling_size_MHz": 2.91, "highest_NQR_line_MHz": 0.855}, "O9": {"Vzz_1e21_V_per_m2": 4.85, "asymmetry": 0.54, "isotope": "17O", "quadrupole_coupling_size_MHz": 3.0, "highest_NQR_line_MHz": 0.857}, "O10": {"Vzz_1e21_V_per_m2": 7.59, "asymmetry": 0.39, "isotope": "17O", "quadrupole_coupling_size_MHz": 4.7, "highest_NQR_line_MHz": 1.37}, "O11": {"Vzz_1e21_V_per_m2": 4.08, "asymmetry": 0.34, "isotope": "17O", "quadrupole_coupling_size_MHz": 2.52, "highest_NQR_line_MHz": 0.741}, "O12": {"Vzz_1e21_V_per_m2": 3.47, "asymmetry": 0.23, "isotope": "17O", "quadrupole_coupling_size_MHz": 2.15, "highest_NQR_line_MHz": 0.638}, "O13": {"Vzz_1e21_V_per_m2": 4.48, "asymmetry": 0.36, "isotope": "17O", "quadrupole_coupling_size_MHz": 2.77, "highest_NQR_line_MHz": 0.812}, "O14": {"Vzz_1e21_V_per_m2": 4.74, "asymmetry": 0.31, "isotope": "17O", "quadrupole_coupling_size_MHz": 2.93, "highest_NQR_line_MHz": 0.864}}}, "structure": {"cell": {"a": 6.768, "b": 6.952, "c": 6.988, "alpha": 63.68, "beta": 88.03, "gamma": 88.82}, "sites": [["La", "1a", 0, 0, 0], ["La", "1a", 0.0624, 0.5271, 0.481], ["La", "1a", 0.3081, 0.003, 0.4921], ["La", "1a", 0.5745, 0.4412, 0.8538], ["Si", "1a", 0.1111, 0.4818, 0.9661], ["Si", "1a", 0.4614, 0.8725, 0.0539], ["Si", "1a", 0.5766, 0.4371, 0.3561], ["Si", "1a", 0.8082, 0.0183, 0.497], ["O", "1a", 0.0267, 0.6077, 0.0987], ["O", "1a", 0.2397, 0.6227, 0.7421], ["O", "1a", 0.2565, 0.2794, 0.0967], ["O", "1a", 0.3138, 0.9631, 0.857], ["O", "1a", 0.3205, 0.8202, 0.2652], ["O", "1a", 0.3667, 0.3552, 0.4779], ["O", "1a", 0.5556, 0.6257, 0.107], ["O", "1a", 0.6385, 0.0407, 0.01], ["O", "1a", 0.6437, 0.8488, 0.6441], ["O", "1a", 0.6755, 0.2317, 0.3233], ["O", "1a", 0.7085, 0.5079, 0.4982], ["O", "1a", 0.9316, 0.3906, 0.874], ["O", "1a", 0.9541, 0.9165, 0.3747], ["O", "1a", 0.9636, 0.1155, 0.6073]], "relaxed_in": "r²SCAN", "starting_structure": "a guess, made by putting other elements into another crystal's structure, and relaxing or resizing it with learned potentials"}, "ground_state": {"method": "r²SCAN", "program": "dft", "energy_above_hull_meV_per_atom": 18, "magnetic_order": "none"}, "notes_on_the_results": {"notes": ["Where the asymmetry is near 1, Vzz's sign and axis say little.", "The remaining notes are on the crystal's structure and ground state.", "The crystal lies 18 meV per atom above another structure of this formula, in space group P4_1."]}, "run_times": {"this_property": ["r²SCAN single point with electric field gradients (22 atoms, 150 k-points): 17 s on 16 vCPUs (AMD EPYC)."]}}